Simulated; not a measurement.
{"step": "SiClN(CH3)2* → N(CH3)2* + SiCl*", "face": "CoSi₂(111)", "about": "Part of a network of reactions for the thermal atomic layer deposition of CoSi2 on itself. The slab was cut from the crystal at rev-vdW-DF2's lattice (a = 5.349 Å), and is 10.7 Å thick, with its lowest 50% of atoms held and Si outermost. In rev-vdW-DF2 it had the lowest surface energy of 18 endings of 9 low-index faces that aren't polar, each in its smallest cell, at chemical potentials midway between those of the film's equilibria with its two neighbouring solids. In rev-vdW-DF2's tests of this slab with Cl, CO and an adatom, a finer k-mesh than the energies' moved an energy of adsorption by up to 0.02 eV (1.6%), a wider cell (where the site was the same) by 0.01 eV (1.2%), and more held layers by 0.09 eV (7.5%), where the percentages are of those energies' mean size.", "method": "Plane-wave PAW DFT in our DFT code. rev-vdW-DF2 made the structures and vibrations, from starts that learned potentials proposed, and r²SCAN+rVV10, optB88-vdW and RPBE are single points on those structures. optB88-vdW is close kin to rev-vdW-DF2, so their agreement shows little, and RPBE has no dispersion, so it binds large fragments too weakly. A star marks what is adsorbed. Each fragment is alone in its cell on a clean face, where a film that grows is crowded and rough. Energies are electronic, with no zero-point energy unless they say so. The slab is Co36Si72, with its lowest 54 atoms held, in a cell of 1.12 nm² by 27.5 Å, with a dipole correction. Its k-mesh is 2×2 shifted for structures and 3×3 shifted for energies, which are extrapolated from a Gaussian smearing of 0.2 eV. Each energy had a search for lower electronic states. rev-vdW-DF2's also tested for a magnet, and the other methods have spin only where it found one. Wavenumbers are with the slab held still, so by the reduced mass the stretch of a bond to one of its atoms is too low, by up to about half where that atom is much the lighter. Reactants and products are each at their lowest found, and apart, from runs that aren't among those timed here. Atoms count as bonded within 1.22 times the sum of their covalent radii plus 0.1 Å, and hollows of different stacking aren't told apart.", "search": "The learned potential PET-MAD began 18 scans and 40 guesses with the bonds half made, and refined the lowest, which it also tried at 24 other places. Another learned potential climbed from 32 copies of the lowest tops. DFT tried 2 of the lowest paths, and a lower one may exist. Moves between sites and conformers are taken to be faster than the step. One calculator jumped between all these structures, which is the likely cause of any warning on its trajectory's energy.", "known_errors": ["Against 15 barriers of small molecules on Ru, Rh, Ir and NiAl, derived from measurements (three are those of functionals that match molecular beams, one of them RPBE), the mean absolute error was 0.41 eV (46% of the mean size) in rev-vdW-DF2, 0.50 (55%) in r²SCAN+rVV10, 0.35 (39%) in optB88-vdW and 0.16 (18%) in RPBE. On average rev-vdW-DF2 put the 7 from the gas 0.56 eV (77%) too low, the 5 splittings on the surface 0.29 eV (31%) too low and the 3 recombinations 0.28 eV (22%) too high. In rev-vdW-DF2, 29 differences between them of over 0.2 eV (0.87 on average) were 58% off, and 86% had the right sign. So rev-vdW-DF2 missed our pass mark (0.2 eV and 25%, with differences under 50% off and 85% right in sign). RPBE met it. Trends between faces are barely tested. No measured case had a halogen, a precursor or a large ligand, or was on Mo or a silicide.", "A random 162 steps were searched again on PET-MAD alone, about three times as hard and from another seed. In rev-vdW-DF2 its top was over 0.1 eV lower (about 14% of a typical barrier) in 24, and that much higher in 11. Only 10 of the lower ones were converged saddles that lead to the products, and those were at most 0.5 eV lower.", "As a test of the program alone, VASP made r²SCAN+rVV10 single points on the same structures for 1099 steps of smaller fragments without spin. Its barriers differed from our DFT code's by a mean 0.004 eV (0.6% of their mean size), and by at most 0.03."], "outcome": "The top is a saddle that was converged on DFT's forces, with a negative curvature along its mode. DFT relaxations from its two sides gave the structures before and after it. Those could stop at 0.05 eV/Å, so either may be a shelf and no true minimum.", "top_above_the_reactants_eV": {"rev-vdW-DF2": 0.5, "r²SCAN+rVV10": 0.49, "optB88-vdW": 0.59, "RPBE": 0.33, "range": "0.26 eV, 54% of their mean size (0.10 eV without RPBE)"}, "reaction_energy_eV": {"rev-vdW-DF2": 0.09, "r²SCAN+rVV10": -0.16, "optB88-vdW": 0.24, "RPBE": -0.06, "range": "0.40 eV, 291% of their mean size (0.40 eV without RPBE)", "signs": "differ"}, "rates": {"about": "By transition-state theory, at kT/h over the highest in free energy of the top and the two sides, with no tunnelling, diffusion or count of equivalent paths. Where two fragments meet, a constant is per site, and is to be multiplied by both coverages. The adsorbate's atoms vibrate harmonically on a rigid slab, with imaginary modes and those under 50 cm⁻¹ raised to that, which understates the entropy of what is loosely bound.", "°C": [200, 300, 400], "forward": {"rev-vdW-DF2_zero_point_change_to_the_top_eV": -0.04, "rev-vdW-DF2_prefactor_over_the_top_at_300_°C_per_s": "6.2e+12", "log10_rate_constant_per_s": {"rev-vdW-DF2": [7.9, 8.8, 9.4], "r²SCAN+rVV10": [8.0, 8.9, 9.5], "optB88-vdW": [7.0, 8.0, 8.8], "RPBE": [9.7, 10.3, 10.7], "range": [2.7, 2.3, 1.9], "range_without_RPBE": [1.0, 0.9, 0.7]}}, "backward": {"rev-vdW-DF2_zero_point_change_to_the_top_eV": -0.04, "rev-vdW-DF2_prefactor_over_the_top_at_300_°C_per_s": "1.2e+13", "log10_rate_constant_per_s": {"rev-vdW-DF2": [9.1, 9.8, 10.3], "r²SCAN+rVV10": [6.5, 7.7, 8.5], "optB88-vdW": [9.7, 10.4, 10.8], "RPBE": [9.3, 10.0, 10.5], "range": [3.2, 2.7, 2.3], "range_without_RPBE": [3.2, 2.7, 2.3]}}}, "in_rev-vdW-DF2": {"apart": {"SiClN(CH3)2*": "N to 1 Si; Si to 1 Co and 3 Si", "N(CH3)2*": "N to 1 Co and 1 Si", "SiCl*": "Si to 3 Co and 4 Si"}, "along_the_path": {"before": {"eV_against_the_top_on_the_structures_mesh": -0.13, "parting_N5–Si10_Å": 1.95, "bonded": "N to 1 Si; Si to 2 Co and 4 Si"}, "top": {"eV_against_the_top_on_the_structures_mesh": 0.0, "parting_N5–Si10_Å": 2.47, "bonded": "N to 1 Si; Si to 3 Co and 4 Si"}, "after": {"eV_against_the_top_on_the_structures_mesh": -0.12, "parting_N5–Si10_Å": 3.13, "bonded": "N to 1 Si; Si to 3 Co and 4 Si"}}, "at_the_top": {"bonds_to_the_slab_Å": {"N5–Si(s)": [1.79], "Si10–Co(s)": [2.48, 2.49, 2.77], "Si10–Si(s)": [2.49, 2.51, 2.51, 2.62]}, "own_bonds_Å": {"C1–N5": 1.46, "N5–C6": 1.46, "Si10–Cl11": 2.11}, "bader_charge_e": -0.48, "bader_charges_e": {"C1": 0.32, "N5": -1.38, "C6": 0.32, "Si10": 0.9, "Cl11": -0.72}, "work_function_eV": {"clean": 5.15, "with_it": 4.73}, "d_band_centre_of_the_bonded_atoms_when_clean_eV": -1.26, "largest_move_of_a_slab_atom_Å": 0.37, "wavenumbers_cm-1": "76i 67 94 115 117 147 165 207 209 244 281 284 344 478 543 914 1029 1063 1115 1132 1217 1378 1402 1415 1423 1430 1443 2882 2886 2958 2961 2997 2998", "structure_Å": "C1 0.00 0.00 2.76; H2 -0.38 -0.15 3.78; H3 1.01 0.44 2.81; H4 0.08 -0.98 2.26; N5 -0.92 0.87 2.03; C6 -1.21 2.10 2.76; H7 -2.02 2.65 2.26; H8 -1.53 1.84 3.78; H9 -0.32 2.75 2.81; Si10 -2.86 -0.26 0.99; Cl11 -3.47 -0.61 2.99; Si(s) -0.82 0.93 0.24; Si(s) -3.00 -0.34 -1.62; Co(s) -1.18 -1.26 -0.53; Co(s) -2.89 1.70 -0.54; Co(s) -4.81 -1.38 -0.62; Si(s) -2.98 -2.57 0.02; Si(s) -4.92 0.80 0.02"}}, "run_times": ["a search for a fragment's poses with the learned potential PET-MAD (119 atoms): 2,549 s on 16 vCPUs (Intel Xeon).", "a search for a step's saddles with the learned potential PET-MAD (119 atoms): 1,258 s on 16 vCPUs (AMD EPYC).", "rev-vdW-DF2 search for a saddle and its ends in our DFT code, with the learned potential PET-MAD choosing the steps (119 atoms): 629 s on 16 vCPUs (AMD EPYC).", "rev-vdW-DF2 relaxation of a slab in our DFT code (108 atoms): 32 s on 16 vCPUs (AMD EPYC).", "rev-vdW-DF2 single point on a slab in our DFT code, with a search for lower electronic states, 3 runs (108 to 119 atoms): 19 to 356 s each on 16 vCPUs (AMD EPYC).", "r²SCAN+rVV10 single point on a slab in our DFT code, with a search for lower electronic states, 2 runs (108 to 119 atoms): 115 to 292 s each on 16 vCPUs (AMD EPYC, Intel Xeon).", "optB88-vdW single point on a slab in our DFT code, with a search for lower electronic states, 2 runs (108 to 119 atoms): 45 to 297 s each on 16 vCPUs (AMD EPYC, Intel Xeon).", "RPBE single point on a slab in our DFT code, with a search for lower electronic states, 2 runs (108 to 119 atoms): 34 to 177 s each on 16 vCPUs (AMD EPYC, Intel Xeon).", "searches for saddles and their ends with a learned potential, and not DFT (119 atoms): 12 s on one shared H100.", "rev-vdW-DF2 force constants of an adsorbate by finite differences in our DFT code, 2 runs (119 atoms): 684 to 1,127 s each on 16 vCPUs (AMD EPYC, Intel Xeon)."]}